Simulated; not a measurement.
{"material": "amorphous Mg₀.₇P₀.₃O₁.₄₅ on GaN", "family": "amorphous insulators on GaN and silicon carbide", "design": {"channel": "GaN", "host": "Mg", "guest": "P", "share": 0.3, "nitrogen": 0}, "what": "one periodic stack of amorphous Mg₀.₇P₀.₃O₁.₄₅ and GaN(0001), with two interfaces", "formula": "Ga120Mg37H18N120O86P16", "method": "Quenched from the melt with the learned potential PET-MAD, and partly relaxed in r²SCAN with the channel's inner planes held. The barriers use this stack's line-up, HSE06 edges for the channel, and dielectric-dependent PBE0 edges for the vibrating glass. The channel is two mirrored halves, whose backs are capped with hydrogen and face each other across a gap.", "check_against_measurements": {"summary": "Barriers for holes were compared with 18 photoemission values from three groups, mostly of simple oxides on GaN. A change of insulator within one group's values was 0.63 eV off, against 1.03 eV for predicting no change, but among the metal oxides alone it was hardly better than predicting no change. Barriers for electrons failed the same check (1.6 eV off, no better than no change), and oxynitrides, the interface's own dipole and the other properties are unchecked.", "properties": {"barrier for holes": {"bar": "missed, with an error in a change of 0.63 eV, where 0.5 was allowed and predicting no change gives 1.03", "least_change_taken_as_resolved": "0.65 eV"}}, "failed": {"barrier for electrons": "an error in a change of 1.63 eV, against a bar of 0.50 and 1.60 for predicting no change"}}, "known_limit": "Against 12 measured cases on GaN and SiC, ten of this method's conduction edges were within about 0.8 eV, as often high as low. MgO's was about 3 eV too low, and that of an oxide of Al and Ti 1.5 eV too high. So a change in the barrier for electrons between insulators was no better than predicting none.", "caveats": ["By our own rule, a cell is partly crystallised if its cations' strongest Bragg peak is over half a perfect crystal's. Glassy ones have 0.15 to 0.4 of it, and some lie between.", "The hybrid's gaps of these glasses can miss those of real films by about 2 eV either way. Silica's is 9.9 eV against a measured 8.9 (Afanas'ev and Stesmans, 2000), and MgO's barriers on GaN are 2.3 eV for holes and 0.1 for electrons, against a measured 1.2 and 2.8 (Supardan and colleagues, 2019)."], "why_null": "On GaN, this method put the conduction edge about 3 eV too low for MgO, and 1.5 eV too high for an oxide of Al and Ti, so it gives no barrier for electrons for insulators like those.", "against_photoemission": "This very pair wasn't compared. In the check's MgO on GaN, the insulator's conduction edge over the channel's valence edge is 2.91 eV below one group's measured value, and the barrier for holes is 1.12 eV above one group's measured value. This design may miss by another amount.", "quench_ps": 13.8, "partly_crystallised": false, "strongest_bragg_peak_of_the_cations": 0.18, "barriers_ev": {"electrons": null, "holes": 1.137}, "r2scan_gap_at_one_k_point_ev": 1.53, "largest_force_left_ev_angstrom": 0.085, "structure_from_learned_potential": {"lattice_angstrom": [[9.567, 5.524, 0.0], [-9.567, 5.524, 0.0], [0.0, 0.0, 47.37]], "sites_fractional": [["Ga", 0.0019, 0.5028, 0.5912], ["Ga", 0.1662, 0.8313, 0.5902], ["Ga", 0.007, 0.0006, 0.5932], ["Ga", 0.1662, 0.335, 0.5949], ["Ga", 0.3355, 0.6654, 0.5894], ["Ga", 0.3368, 0.1697, 0.5913], ["Ga", 0.5006, 0.5046, 0.5909], ["Ga", 0.667, 0.8336, 0.5909], ["Ga", 0.5035, 0.0044, 0.5916], ["Ga", 0.6666, 0.331, 0.5906], ["Ga", 0.8292, 0.6698, 0.5922], ["Ga", 0.8354, 0.1635, 0.5952], ["N", 0.1689, 0.6667, 0.5782], ["N", 0.3337, 0.0001, 0.579], ["N", 0.1713, 0.1712, 0.5792], ["N", 0.3308, 0.4968, 0.5778], ["N", 0.5007, 0.8374, 0.5786], ["N", 0.5022, 0.3369, 0.579], ["N", 0.6646, 0.6686, 0.5771], ["N", 0.8372, 0.9977, 0.5794], ["N", 0.6712, 0.1674, 0.5786], ["N", 0.8329, 0.5006, 0.5797], ["N", 0.0005, 0.8314, 0.5785], ["N", 0.9979, 0.3337, 0.5799], ["Ga", 0.1667, 0.6664, 0.5367], ["Ga", 0.3336, 0.0001, 0.5372], ["Ga", 0.1669, 0.1677, 0.5379], ["Ga", 0.3321, 0.4981, 0.5371], ["Ga", 0.5006, 0.8343, 0.537], ["Ga", 0.5001, 0.3341, 0.5371], ["Ga", 0.6665, 0.6671, 0.5367], ["Ga", 0.8343, 0.0001, 0.5379], ["Ga", 0.6685, 0.1667, 0.5374], ["Ga", 0.8334, 0.5004, 0.5376], ["Ga", 0.9995, 0.8335, 0.5373], ["Ga", 0.9996, 0.3326, 0.5383], ["N", 0.0, 0.5, 0.524], ["N", 0.1667, 0.8333, 0.524], ["N", 0.0, 0.0, 0.524], ["N", 0.1667, 0.3333, 0.524], ["N", 0.3333, 0.6667, 0.524], ["N", 0.3333, 0.1667, 0.524], ["N", 0.5, 0.5, 0.524], ["N", 0.6667, 0.8333, 0.524], ["N", 0.5, 0.0, 0.524], ["N", 0.6667, 0.3333, 0.524], ["N", 0.8333, 0.6667, 0.524], ["N", 0.8333, 0.1667, 0.524], ["Ga", 0.0, 0.5, 0.4827], ["Ga", 0.1667, 0.8333, 0.4827], ["Ga", 0.0, 0.0, 0.4827], ["Ga", 0.1667, 0.3333, 0.4827], ["Ga", 0.3333, 0.6667, 0.4827], ["Ga", 0.3333, 0.1667, 0.4827], ["Ga", 0.5, 0.5, 0.4827], ["Ga", 0.6667, 0.8333, 0.4827], ["Ga", 0.5, 0.0, 0.4827], ["Ga", 0.6667, 0.3333, 0.4827], ["Ga", 0.8333, 0.6667, 0.4827], ["Ga", 0.8333, 0.1667, 0.4827], ["N", 0.1667, 0.6667, 0.4691], ["N", 0.3333, 1.0, 0.4691], ["N", 0.1667, 0.1667, 0.4691], ["N", 0.3333, 0.5, 0.4691], ["N", 0.5, 0.8333, 0.4691], ["N", 0.5, 0.3333, 0.4691], ["N", 0.6667, 0.6667, 0.4691], ["N", 0.8333, 1.0, 0.4691], ["N", 0.6667, 0.1667, 0.4691], ["N", 0.8333, 0.5, 0.4691], ["N", 0.0, 0.8333, 0.4691], ["N", 1.0, 0.3333, 0.4691], ["Ga", 0.1667, 0.6667, 0.4278], ["Ga", 0.3333, 1.0, 0.4278], ["Ga", 0.1667, 0.1667, 0.4278], ["Ga", 0.3333, 0.5, 0.4278], ["Ga", 0.5, 0.8333, 0.4278], ["Ga", 0.5, 0.3333, 0.4278], ["Ga", 0.6667, 0.6667, 0.4278], ["Ga", 0.8333, 1.0, 0.4278], ["Ga", 0.6667, 0.1667, 0.4278], ["Ga", 0.8333, 0.5, 0.4278], ["Ga", 0.0, 0.8333, 0.4278], ["Ga", 1.0, 0.3333, 0.4278], ["N", 0.0, 0.5, 0.4143], ["N", 0.1667, 0.8333, 0.4143], ["N", 0.0, 0.0, 0.4143], ["N", 0.1667, 0.3333, 0.4143], ["N", 0.3333, 0.6667, 0.4143], ["N", 0.3333, 0.1667, 0.4143], ["N", 0.5, 0.5, 0.4143], ["N", 0.6667, 0.8333, 0.4143], ["N", 0.5, 0.0, 0.4143], ["N", 0.6667, 0.3333, 0.4143], ["N", 0.8333, 0.6667, 0.4143], ["N", 0.8333, 0.1667, 0.4143], ["Ga", 0.0, 0.5, 0.373], ["Ga", 0.1667, 0.8333, 0.373], ["Ga", 0.0, 0.0, 0.373], ["Ga", 0.1667, 0.3333, 0.373], ["Ga", 0.3333, 0.6667, 0.373], ["Ga", 0.3333, 0.1667, 0.373], ["Ga", 0.5, 0.5, 0.373], ["Ga", 0.6667, 0.8333, 0.373], ["Ga", 0.5, 0.0, 0.373], ["Ga", 0.6667, 0.3333, 0.373], ["Ga", 0.8333, 0.6667, 0.373], ["Ga", 0.8333, 0.1667, 0.373], ["N", 0.1667, 0.6667, 0.3595], ["N", 0.3333, 1.0, 0.3595], ["N", 0.1667, 0.1667, 0.3595], ["N", 0.3333, 0.5, 0.3595], ["N", 0.5, 0.8333, 0.3595], ["N", 0.5, 0.3333, 0.3595], ["N", 0.6667, 0.6667, 0.3595], ["N", 0.8333, 1.0, 0.3595], ["N", 0.6667, 0.1667, 0.3595], ["N", 0.8333, 0.5, 0.3595], ["N", 0.0, 0.8333, 0.3595], ["N", 1.0, 0.3333, 0.3595], ["H", 0.3333, 1.0, 0.338], ["H", 0.1667, 0.1667, 0.338], ["H", 0.3333, 0.5, 0.338], ["H", 0.5, 0.8333, 0.338], ["H", 0.6667, 0.6667, 0.338], ["H", 0.6667, 0.1667, 0.338], ["H", 0.8333, 0.5, 0.338], ["H", 0.0, 0.8333, 0.338], ["H", 1.0, 0.3333, 0.338], ["Ga", 0.9967, 0.4948, 0.999], ["Ga", 0.1723, 0.8324, 0.998], ["Ga", 0.9986, 0.0016, 1.0], ["Ga", 0.1704, 0.3359, 0.9992], ["Ga", 0.3365, 0.6656, 0.9995], ["Ga", 0.3338, 0.1651, 0.0015], ["Ga", 0.5042, 0.4983, 0.0041], ["Ga", 0.6599, 0.8253, 0.0015], ["Ga", 0.5044, 0.0019, 0.999], ["Ga", 0.668, 0.3332, 0.0028], ["Ga", 0.838, 0.6704, 0.9979], ["Ga", 0.8335, 0.161, 0.9983], ["N", 0.1651, 0.6617, 0.012], ["N", 0.3359, 0.9998, 0.0131], ["N", 0.1677, 0.1673, 0.013], ["N", 0.3369, 0.5001, 0.0138], ["N", 0.4972, 0.8334, 0.0143], ["N", 0.5004, 0.3297, 0.0153], ["N", 0.6714, 0.6639, 0.0145], ["N", 0.8301, 0.9958, 0.0137], ["N", 0.6714, 0.1678, 0.013], ["N", 0.8345, 0.5017, 0.0128], ["N", 0.0055, 0.8361, 0.0123], ["N", 0.9986, 0.3296, 0.0127], ["Ga", 0.1664, 0.6662, 0.054], ["Ga", 0.3336, 0.9993, 0.0545], ["Ga", 0.1665, 0.1668, 0.0546], ["Ga", 0.333, 0.5002, 0.0551], ["Ga", 0.4994, 0.8334, 0.0549], ["Ga", 0.4998, 0.3324, 0.0561], ["Ga", 0.6686, 0.6671, 0.0554], ["Ga", 0.8331, 0.9999, 0.0547], ["Ga", 0.6675, 0.1658, 0.0547], ["Ga", 0.8344, 0.5014, 0.0546], ["Ga", 0.001, 0.8338, 0.0539], ["Ga", 0.9994, 0.3326, 0.0542], ["N", 0.0, 0.5, 0.0683], ["N", 0.1667, 0.8333, 0.0683], ["N", 0.0, 0.0, 0.0683], ["N", 0.1667, 0.3333, 0.0683], ["N", 0.3333, 0.6667, 0.0683], ["N", 0.3333, 0.1667, 0.0683], ["N", 0.5, 0.5, 0.0683], ["N", 0.6667, 0.8333, 0.0683], ["N", 0.5, 0.0, 0.0683], ["N", 0.6667, 0.3333, 0.0683], ["N", 0.8333, 0.6667, 0.0683], ["N", 0.8333, 0.1667, 0.0683], ["Ga", 0.0, 0.5, 0.1097], ["Ga", 0.1667, 0.8333, 0.1097], ["Ga", 0.0, 0.0, 0.1097], ["Ga", 0.1667, 0.3333, 0.1097], ["Ga", 0.3333, 0.6667, 0.1097], ["Ga", 0.3333, 0.1667, 0.1097], ["Ga", 0.5, 0.5, 0.1097], ["Ga", 0.6667, 0.8333, 0.1097], ["Ga", 0.5, 0.0, 0.1097], ["Ga", 0.6667, 0.3333, 0.1097], ["Ga", 0.8333, 0.6667, 0.1097], ["Ga", 0.8333, 0.1667, 0.1097], ["N", 0.1667, 0.6667, 0.1232], ["N", 0.3333, 1.0, 0.1232], ["N", 0.1667, 0.1667, 0.1232], ["N", 0.3333, 0.5, 0.1232], ["N", 0.5, 0.8333, 0.1232], ["N", 0.5, 0.3333, 0.1232], ["N", 0.6667, 0.6667, 0.1232], ["N", 0.8333, 1.0, 0.1232], ["N", 0.6667, 0.1667, 0.1232], ["N", 0.8333, 0.5, 0.1232], ["N", 0.0, 0.8333, 0.1232], ["N", 1.0, 0.3333, 0.1232], ["Ga", 0.1667, 0.6667, 0.1645], ["Ga", 0.3333, 1.0, 0.1645], ["Ga", 0.1667, 0.1667, 0.1645], ["Ga", 0.3333, 0.5, 0.1645], ["Ga", 0.5, 0.8333, 0.1645], ["Ga", 0.5, 0.3333, 0.1645], ["Ga", 0.6667, 0.6667, 0.1645], ["Ga", 0.8333, 1.0, 0.1645], ["Ga", 0.6667, 0.1667, 0.1645], ["Ga", 0.8333, 0.5, 0.1645], ["Ga", 0.0, 0.8333, 0.1645], ["Ga", 1.0, 0.3333, 0.1645], ["N", 0.0, 0.5, 0.178], ["N", 0.1667, 0.8333, 0.178], ["N", 0.0, 0.0, 0.178], ["N", 0.1667, 0.3333, 0.178], ["N", 0.3333, 0.6667, 0.178], ["N", 0.3333, 0.1667, 0.178], ["N", 0.5, 0.5, 0.178], ["N", 0.6667, 0.8333, 0.178], ["N", 0.5, 0.0, 0.178], ["N", 0.6667, 0.3333, 0.178], ["N", 0.8333, 0.6667, 0.178], ["N", 0.8333, 0.1667, 0.178], ["Ga", 0.0, 0.5, 0.2193], ["Ga", 0.1667, 0.8333, 0.2193], ["Ga", 0.0, 0.0, 0.2193], ["Ga", 0.1667, 0.3333, 0.2193], ["Ga", 0.3333, 0.6667, 0.2193], ["Ga", 0.3333, 0.1667, 0.2193], ["Ga", 0.5, 0.5, 0.2193], ["Ga", 0.6667, 0.8333, 0.2193], ["Ga", 0.5, 0.0, 0.2193], ["Ga", 0.6667, 0.3333, 0.2193], ["Ga", 0.8333, 0.6667, 0.2193], ["Ga", 0.8333, 0.1667, 0.2193], ["N", 0.1667, 0.6667, 0.2328], ["N", 0.3333, 1.0, 0.2328], ["N", 0.1667, 0.1667, 0.2328], ["N", 0.3333, 0.5, 0.2328], ["N", 0.5, 0.8333, 0.2328], ["N", 0.5, 0.3333, 0.2328], ["N", 0.6667, 0.6667, 0.2328], ["N", 0.8333, 1.0, 0.2328], ["N", 0.6667, 0.1667, 0.2328], ["N", 0.8333, 0.5, 0.2328], ["N", 0.0, 0.8333, 0.2328], ["N", 1.0, 0.3333, 0.2328], ["H", 0.3333, 1.0, 0.2544], ["H", 0.1667, 0.1667, 0.2544], ["H", 0.3333, 0.5, 0.2544], ["H", 0.5, 0.8333, 0.2544], ["H", 0.6667, 0.6667, 0.2544], ["H", 0.6667, 0.1667, 0.2544], ["H", 0.8333, 0.5, 0.2544], ["H", 0.0, 0.8333, 0.2544], ["H", 1.0, 0.3333, 0.2544], ["Mg", 0.9096, 0.6588, 0.7453], ["O", 0.0107, 0.5645, 0.8282], ["O", 0.1719, 0.3484, 0.9612], ["O", 0.1865, 0.6698, 0.6712], ["P", 0.7243, 0.0643, 0.8318], ["Mg", 0.1827, 0.4914, 0.657], ["O", 0.9769, 0.3365, 0.917], ["O", 0.1954, 0.523, 0.7816], ["Mg", 0.8448, 0.376, 0.7095], ["O", 0.0101, 0.1082, 0.9043], ["Mg", 0.1422, 0.6555, 0.7142], ["O", 0.6763, 0.1474, 0.8994], ["Mg", 0.5045, 0.6364, 0.9422], ["O", 0.6382, 0.6128, 0.8029], ["O", 0.1904, 0.9738, 0.6875], ["O", 0.106, 0.595, 0.9203], ["O", 0.6626, 0.6584, 0.9143], ["O", 0.4545, 0.0483, 0.7897], ["O", 0.0782, 0.7892, 0.7245], ["O", 0.8356, 0.573, 0.7862], ["Mg", 0.8647, 0.7971, 0.6621], ["P", 0.5026, 0.3328, 0.9514], ["Mg", 0.7, 0.3724, 0.7628], ["Mg", 0.0197, 0.1994, 0.9424], ["P", 0.0892, 0.3396, 0.7037], ["O", 0.5197, 0.4583, 0.7008], ["O", 0.7137, 0.5224, 0.7355], ["O", 0.1044, 0.0416, 0.8614], ["O", 0.3683, 0.2077, 0.9615], ["O", 0.3241, 0.1647, 0.8059], ["O", 0.5213, 0.4754, 0.9635], ["O", 0.5148, 0.0116, 0.9605], ["O", 0.7595, 0.2149, 0.8401], ["O", 0.5948, 0.7775, 0.7275], ["O", 0.6432, 0.3113, 0.6316], ["Mg", 0.3847, 0.8903, 0.7616], ["O", 0.7948, 0.0251, 0.7328], ["O", 0.0926, 0.9275, 0.9087], ["Mg", 0.4139, 0.9679, 0.8276], ["O", 0.3478, 0.6667, 0.9605], ["P", 0.6414, 0.9321, 0.7224], ["O", 0.4393, 0.7487, 0.7826], ["O", 0.3502, 0.652, 0.6288], ["O", 0.8124, 0.7715, 0.7687], ["O", 0.7548, 0.6747, 0.6932], ["O", 0.9909, 0.3708, 0.6847], ["Mg", 0.7905, 0.942, 0.9467], ["O", 0.0406, 0.3097, 0.734], ["O", 0.9744, 0.5265, 0.734], ["O", 0.2333, 0.4733, 0.6986], ["O", 0.8876, 0.7681, 0.8201], ["Mg", 0.2174, 0.5066, 0.9372], ["O", 0.6159, 0.9637, 0.6926], ["O", 0.0508, 0.0094, 0.6304], ["O", 0.9513, 0.4536, 0.96], ["O", 0.5238, 0.045, 0.631], ["O", 0.4029, 0.5523, 0.7525], ["Mg", 0.5063, 0.9934, 0.8833], ["O", 0.7438, 0.9112, 0.9058], ["O", 0.1016, 0.0216, 0.7323], ["P", 0.0918, 0.6892, 0.6507], ["O", 0.1472, 0.3338, 0.6327], ["Mg", 0.8287, 0.3973, 0.8179], ["O", 0.7334, 0.4531, 0.849], ["O", 0.9859, 0.0071, 0.9605], ["O", 0.1891, 0.8426, 0.959], ["P", 0.6759, 0.525, 0.7041], ["O", 0.0889, 0.2128, 0.6905], ["Mg", 0.3751, 0.6692, 0.8835], ["Mg", 0.362, 0.8424, 0.9456], ["Mg", 0.0051, 0.1452, 0.6512], ["O", 0.5611, 0.978, 0.7427], ["Mg", 0.5954, 0.7102, 0.7676], ["O", 0.8326, 0.1278, 0.6322], ["O", 0.8233, 0.1332, 0.9586], ["O", 0.7001, 0.2462, 0.7328], ["Mg", 0.5086, 0.1417, 0.7211], ["P", 0.4483, 0.1882, 0.7881], ["O", 0.1761, 0.8209, 0.6312], ["Mg", 0.9562, 0.038, 0.7121], ["P", 0.4877, 0.6623, 0.6416], ["O", 0.8188, 0.7755, 0.8733], ["O", 0.0178, 0.5517, 0.6317], ["O", 0.0815, 0.7355, 0.8654], ["O", 0.4648, 0.2319, 0.7572], ["P", 0.1725, 0.9483, 0.7194], ["O", 0.5696, 0.7303, 0.8729], ["O", 0.5773, 0.9623, 0.8441], ["P", 0.9642, 0.4631, 0.9272], ["Mg", 0.031, 0.8644, 0.9482], ["Mg", 0.0153, 0.4268, 0.7634], ["O", 0.7978, 0.6611, 0.6293], ["O", 0.6358, 0.3259, 0.9616], ["Mg", 0.7441, 0.1398, 0.7629], ["Mg", 0.7421, 0.5529, 0.9321], ["Mg", 0.6461, 0.266, 0.8676], ["O", 0.7351, 0.442, 0.6872], ["O", 0.8728, 0.9672, 0.6742], ["Mg", 0.8372, 0.1181, 0.8893], ["O", 0.6401, 0.7923, 0.9641], ["Mg", 0.8834, 0.6416, 0.8536], ["Mg", 0.7927, 0.5087, 0.6497], ["O", 0.529, 0.3618, 0.92], ["O", 0.6165, 0.8045, 0.6308], ["P", 0.3253, 0.6224, 0.7658], ["O", 0.7346, 0.0398, 0.8008], ["P", 0.5172, 0.1706, 0.6444], ["O", 0.8393, 0.3241, 0.7817], ["O", 0.378, 0.1599, 0.6314], ["Mg", 0.5717, 0.4462, 0.8292], ["O", 0.8632, 0.6876, 0.9595], ["O", 0.4765, 0.6656, 0.6726], ["O", 0.4249, 0.371, 0.8555], ["O", 0.5849, 0.3098, 0.8018], ["O", 0.5099, 0.1648, 0.6756], ["Mg", 0.2026, 0.0083, 0.6494], ["Mg", 0.4405, 0.5774, 0.7105], ["O", 0.9784, 0.697, 0.6664], ["P", 0.1177, 0.0651, 0.8941], ["O", 0.2881, 0.6995, 0.7421], ["Mg", 0.3203, 0.1728, 0.849], ["Mg", 0.9179, 0.9259, 0.8444], ["O", 0.3168, 0.9823, 0.7315], ["Mg", 0.7143, 0.9779, 0.6585], ["O", 0.2297, 0.6233, 0.8568], ["O", 0.8426, 0.4705, 0.9139], ["O", 0.3655, 0.8325, 0.9038], ["P", 0.1448, 0.6777, 0.842], ["Mg", 0.1682, 0.7851, 0.9017], ["P", 0.7952, 0.6829, 0.7949], ["Mg", 0.673, 0.1624, 0.9411], ["O", 0.3626, 0.5314, 0.9114], ["O", 0.4464, 0.1002, 0.8592], ["O", 0.8323, 0.0422, 0.8496], ["O", 0.2637, 0.1845, 0.8993], ["O", 0.2365, 0.8001, 0.8225], ["Mg", 0.3948, 0.3884, 0.894], ["O", 0.4981, 0.5386, 0.6296], ["P", 0.6966, 0.7681, 0.8907]]}, "structure_after_r2scan": {"lattice_angstrom": [[9.567, 5.524, 0.0], [-9.567, 5.524, 0.0], [0.0, 0.0, 47.37]], "sites_fractional": [["Ga", 0.0027, 0.503, 0.5918], ["Ga", 0.1662, 0.8315, 0.5908], ["Ga", 0.0051, 0.9993, 0.5939], ["Ga", 0.165, 0.3342, 0.5954], ["Ga", 0.3346, 0.6656, 0.5899], ["Ga", 0.3359, 0.1699, 0.5911], ["Ga", 0.4997, 0.5044, 0.5911], ["Ga", 0.6663, 0.8326, 0.5918], ["Ga", 0.5032, 0.0052, 0.592], ["Ga", 0.6668, 0.3325, 0.5917], ["Ga", 0.8302, 0.6718, 0.5917], ["Ga", 0.8345, 0.1634, 0.5956], ["N", 0.1691, 0.6676, 0.5781], ["N", 0.3333, 0.0001, 0.5789], ["N", 0.1696, 0.1702, 0.5795], ["N", 0.3301, 0.4969, 0.5781], ["N", 0.5006, 0.8378, 0.5789], ["N", 0.5022, 0.3374, 0.579], ["N", 0.6631, 0.6682, 0.577], ["N", 0.8358, 0.9968, 0.5796], ["N", 0.6706, 0.1688, 0.5789], ["N", 0.8334, 0.5013, 0.58], ["N", 0.0022, 0.8332, 0.5783], ["N", 0.9975, 0.3337, 0.58], ["Ga", 0.1668, 0.6667, 0.5369], ["Ga", 0.3334, 0.9999, 0.5374], ["Ga", 0.1665, 0.1676, 0.5382], ["Ga", 0.332, 0.4981, 0.5374], ["Ga", 0.5007, 0.8344, 0.5374], ["Ga", 0.5004, 0.3343, 0.5374], ["Ga", 0.6662, 0.6672, 0.5368], ["Ga", 0.8341, 0.9998, 0.5383], ["Ga", 0.6685, 0.1672, 0.5378], ["Ga", 0.8334, 0.5002, 0.5379], ["Ga", 1.0, 0.834, 0.5374], ["Ga", 0.9995, 0.3326, 0.5385], ["N", 0.0, 0.5, 0.524], ["N", 0.1667, 0.8333, 0.524], ["N", 0.0, 0.0, 0.524], ["N", 0.1667, 0.3333, 0.524], ["N", 0.3333, 0.6667, 0.524], ["N", 0.3333, 0.1667, 0.524], ["N", 0.5, 0.5, 0.524], ["N", 0.6667, 0.8333, 0.524], ["N", 0.5, 0.0, 0.524], ["N", 0.6667, 0.3333, 0.524], ["N", 0.8333, 0.6667, 0.524], ["N", 0.8333, 0.1667, 0.524], ["Ga", 0.0, 0.5, 0.4827], ["Ga", 0.1667, 0.8333, 0.4827], ["Ga", 0.0, 0.0, 0.4827], ["Ga", 0.1667, 0.3333, 0.4827], ["Ga", 0.3333, 0.6667, 0.4827], ["Ga", 0.3333, 0.1667, 0.4827], ["Ga", 0.5, 0.5, 0.4827], ["Ga", 0.6667, 0.8333, 0.4827], ["Ga", 0.5, 0.0, 0.4827], ["Ga", 0.6667, 0.3333, 0.4827], ["Ga", 0.8333, 0.6667, 0.4827], ["Ga", 0.8333, 0.1667, 0.4827], ["N", 0.1667, 0.6667, 0.4691], ["N", 0.3333, 1.0, 0.4691], ["N", 0.1667, 0.1667, 0.4691], ["N", 0.3333, 0.5, 0.4691], ["N", 0.5, 0.8333, 0.4691], ["N", 0.5, 0.3333, 0.4691], ["N", 0.6667, 0.6667, 0.4691], ["N", 0.8333, 1.0, 0.4691], ["N", 0.6667, 0.1667, 0.4691], ["N", 0.8333, 0.5, 0.4691], ["N", 0.0, 0.8333, 0.4691], ["N", 1.0, 0.3333, 0.4691], ["Ga", 0.1667, 0.6667, 0.4278], ["Ga", 0.3333, 1.0, 0.4278], ["Ga", 0.1667, 0.1667, 0.4278], ["Ga", 0.3333, 0.5, 0.4278], ["Ga", 0.5, 0.8333, 0.4278], ["Ga", 0.5, 0.3333, 0.4278], ["Ga", 0.6667, 0.6667, 0.4278], ["Ga", 0.8333, 1.0, 0.4278], ["Ga", 0.6667, 0.1667, 0.4278], ["Ga", 0.8333, 0.5, 0.4278], ["Ga", 0.0, 0.8333, 0.4278], ["Ga", 1.0, 0.3333, 0.4278], ["N", 0.0, 0.5, 0.4143], ["N", 0.1667, 0.8333, 0.4143], ["N", 0.0, 0.0, 0.4143], ["N", 0.1667, 0.3333, 0.4143], ["N", 0.3333, 0.6667, 0.4143], ["N", 0.3333, 0.1667, 0.4143], ["N", 0.5, 0.5, 0.4143], ["N", 0.6667, 0.8333, 0.4143], ["N", 0.5, 0.0, 0.4143], ["N", 0.6667, 0.3333, 0.4143], ["N", 0.8333, 0.6667, 0.4143], ["N", 0.8333, 0.1667, 0.4143], ["Ga", 0.0, 0.5, 0.373], ["Ga", 0.1667, 0.8333, 0.373], ["Ga", 0.0, 0.0, 0.373], ["Ga", 0.1667, 0.3333, 0.373], ["Ga", 0.3333, 0.6667, 0.373], ["Ga", 0.3333, 0.1667, 0.373], ["Ga", 0.5, 0.5, 0.373], ["Ga", 0.6667, 0.8333, 0.373], ["Ga", 0.5, 0.0, 0.373], ["Ga", 0.6667, 0.3333, 0.373], ["Ga", 0.8333, 0.6667, 0.373], ["Ga", 0.8333, 0.1667, 0.373], ["N", 0.1667, 0.6667, 0.3595], ["N", 0.3333, 1.0, 0.3595], ["N", 0.1667, 0.1667, 0.3595], ["N", 0.3333, 0.5, 0.3595], ["N", 0.5, 0.8333, 0.3595], ["N", 0.5, 0.3333, 0.3595], ["N", 0.6667, 0.6667, 0.3595], ["N", 0.8333, 1.0, 0.3595], ["N", 0.6667, 0.1667, 0.3595], ["N", 0.8333, 0.5, 0.3595], ["N", 0.0, 0.8333, 0.3595], ["N", 1.0, 0.3333, 0.3595], ["H", 0.3333, 1.0, 0.338], ["H", 0.1667, 0.1667, 0.338], ["H", 0.3333, 0.5, 0.338], ["H", 0.5, 0.8333, 0.338], ["H", 0.6667, 0.6667, 0.338], ["H", 0.6667, 0.1667, 0.338], ["H", 0.8333, 0.5, 0.338], ["H", 0.0, 0.8333, 0.338], ["H", 1.0, 0.3333, 0.338], ["Ga", 0.9957, 0.4954, 0.9991], ["Ga", 0.1711, 0.8333, 0.9986], ["Ga", 0.9973, 0.0019, 0.9999], ["Ga", 0.1694, 0.3362, 0.9993], ["Ga", 0.3352, 0.666, 0.9994], ["Ga", 0.3329, 0.1655, 0.0016], ["Ga", 0.5034, 0.4989, 0.0038], ["Ga", 0.6595, 0.8261, 0.0012], ["Ga", 0.5028, 0.0015, 0.9988], ["Ga", 0.667, 0.3336, 0.0026], ["Ga", 0.8367, 0.6704, 0.9979], ["Ga", 0.8322, 0.1613, 0.9979], ["N", 0.1642, 0.662, 0.0123], ["N", 0.3356, 0.0009, 0.0134], ["N", 0.167, 0.1675, 0.0131], ["N", 0.3364, 0.5007, 0.0138], ["N", 0.4967, 0.8336, 0.0142], ["N", 0.4998, 0.3305, 0.0154], ["N", 0.6703, 0.6643, 0.0145], ["N", 0.8291, 0.9966, 0.0137], ["N", 0.6702, 0.168, 0.0129], ["N", 0.8334, 0.5018, 0.013], ["N", 0.0039, 0.8362, 0.0126], ["N", 0.9975, 0.3299, 0.0127], ["Ga", 0.1662, 0.666, 0.054], ["Ga", 0.3337, 0.9996, 0.0545], ["Ga", 0.1663, 0.1668, 0.0545], ["Ga", 0.333, 0.5003, 0.0549], ["Ga", 0.4993, 0.8335, 0.0547], ["Ga", 0.4998, 0.3326, 0.056], ["Ga", 0.6685, 0.6672, 0.0552], ["Ga", 0.8328, 1.0, 0.0546], ["Ga", 0.6674, 0.1659, 0.0544], ["Ga", 0.8341, 0.5014, 0.0545], ["Ga", 0.0007, 0.8338, 0.0539], ["Ga", 0.999, 0.3325, 0.054], ["N", 0.0, 0.5, 0.0683], ["N", 0.1667, 0.8333, 0.0683], ["N", 0.0, 0.0, 0.0683], ["N", 0.1667, 0.3333, 0.0683], ["N", 0.3333, 0.6667, 0.0683], ["N", 0.3333, 0.1667, 0.0683], ["N", 0.5, 0.5, 0.0683], ["N", 0.6667, 0.8333, 0.0683], ["N", 0.5, 0.0, 0.0683], ["N", 0.6667, 0.3333, 0.0683], ["N", 0.8333, 0.6667, 0.0683], ["N", 0.8333, 0.1667, 0.0683], ["Ga", 0.0, 0.5, 0.1097], ["Ga", 0.1667, 0.8333, 0.1097], ["Ga", 0.0, 0.0, 0.1097], ["Ga", 0.1667, 0.3333, 0.1097], ["Ga", 0.3333, 0.6667, 0.1097], ["Ga", 0.3333, 0.1667, 0.1097], ["Ga", 0.5, 0.5, 0.1097], ["Ga", 0.6667, 0.8333, 0.1097], ["Ga", 0.5, 0.0, 0.1097], ["Ga", 0.6667, 0.3333, 0.1097], ["Ga", 0.8333, 0.6667, 0.1097], ["Ga", 0.8333, 0.1667, 0.1097], ["N", 0.1667, 0.6667, 0.1232], ["N", 0.3333, 1.0, 0.1232], ["N", 0.1667, 0.1667, 0.1232], ["N", 0.3333, 0.5, 0.1232], ["N", 0.5, 0.8333, 0.1232], ["N", 0.5, 0.3333, 0.1232], ["N", 0.6667, 0.6667, 0.1232], ["N", 0.8333, 1.0, 0.1232], ["N", 0.6667, 0.1667, 0.1232], ["N", 0.8333, 0.5, 0.1232], ["N", 0.0, 0.8333, 0.1232], ["N", 1.0, 0.3333, 0.1232], ["Ga", 0.1667, 0.6667, 0.1645], ["Ga", 0.3333, 1.0, 0.1645], ["Ga", 0.1667, 0.1667, 0.1645], ["Ga", 0.3333, 0.5, 0.1645], ["Ga", 0.5, 0.8333, 0.1645], ["Ga", 0.5, 0.3333, 0.1645], ["Ga", 0.6667, 0.6667, 0.1645], ["Ga", 0.8333, 1.0, 0.1645], ["Ga", 0.6667, 0.1667, 0.1645], ["Ga", 0.8333, 0.5, 0.1645], ["Ga", 0.0, 0.8333, 0.1645], ["Ga", 1.0, 0.3333, 0.1645], ["N", 0.0, 0.5, 0.178], ["N", 0.1667, 0.8333, 0.178], ["N", 0.0, 0.0, 0.178], ["N", 0.1667, 0.3333, 0.178], ["N", 0.3333, 0.6667, 0.178], ["N", 0.3333, 0.1667, 0.178], ["N", 0.5, 0.5, 0.178], ["N", 0.6667, 0.8333, 0.178], ["N", 0.5, 0.0, 0.178], ["N", 0.6667, 0.3333, 0.178], ["N", 0.8333, 0.6667, 0.178], ["N", 0.8333, 0.1667, 0.178], ["Ga", 0.0, 0.5, 0.2193], ["Ga", 0.1667, 0.8333, 0.2193], ["Ga", 0.0, 0.0, 0.2193], ["Ga", 0.1667, 0.3333, 0.2193], ["Ga", 0.3333, 0.6667, 0.2193], ["Ga", 0.3333, 0.1667, 0.2193], ["Ga", 0.5, 0.5, 0.2193], ["Ga", 0.6667, 0.8333, 0.2193], ["Ga", 0.5, 0.0, 0.2193], ["Ga", 0.6667, 0.3333, 0.2193], ["Ga", 0.8333, 0.6667, 0.2193], ["Ga", 0.8333, 0.1667, 0.2193], ["N", 0.1667, 0.6667, 0.2328], ["N", 0.3333, 1.0, 0.2328], ["N", 0.1667, 0.1667, 0.2328], ["N", 0.3333, 0.5, 0.2328], ["N", 0.5, 0.8333, 0.2328], ["N", 0.5, 0.3333, 0.2328], ["N", 0.6667, 0.6667, 0.2328], ["N", 0.8333, 1.0, 0.2328], ["N", 0.6667, 0.1667, 0.2328], ["N", 0.8333, 0.5, 0.2328], ["N", 0.0, 0.8333, 0.2328], ["N", 1.0, 0.3333, 0.2328], ["H", 0.3333, 1.0, 0.2544], ["H", 0.1667, 0.1667, 0.2544], ["H", 0.3333, 0.5, 0.2544], ["H", 0.5, 0.8333, 0.2544], ["H", 0.6667, 0.6667, 0.2544], ["H", 0.6667, 0.1667, 0.2544], ["H", 0.8333, 0.5, 0.2544], ["H", 0.0, 0.8333, 0.2544], ["H", 1.0, 0.3333, 0.2544], ["Mg", 0.9042, 0.6597, 0.7467], ["O", 0.9987, 0.5616, 0.8284], ["O", 0.1681, 0.3491, 0.9615], ["O", 0.1862, 0.6758, 0.6722], ["P", 0.7137, 0.0618, 0.8312], ["Mg", 0.1765, 0.4918, 0.6569], ["O", 0.9834, 0.346, 0.9181], ["O", 0.184, 0.527, 0.7824], ["Mg", 0.8339, 0.3724, 0.7095], ["O", 0.9884, 0.0947, 0.9048], ["Mg", 0.1314, 0.6521, 0.7144], ["O", 0.668, 0.1458, 0.8991], ["Mg", 0.5009, 0.6384, 0.9417], ["O", 0.6281, 0.6171, 0.8041], ["O", 0.1604, 0.9657, 0.6873], ["O", 0.1017, 0.603, 0.9213], ["O", 0.6563, 0.6566, 0.914], ["O", 0.4444, 0.0512, 0.7892], ["O", 0.0689, 0.7878, 0.7254], ["O", 0.822, 0.575, 0.7862], ["Mg", 0.8777, 0.8125, 0.6618], ["P", 0.4991, 0.3324, 0.9515], ["Mg", 0.6911, 0.3781, 0.7628], ["Mg", 0.017, 0.2015, 0.9419], ["P", 0.0821, 0.3419, 0.7041], ["O", 0.502, 0.4522, 0.7035], ["O", 0.7106, 0.5378, 0.7345], ["O", 0.101, 0.0472, 0.8626], ["O", 0.3655, 0.208, 0.962], ["O", 0.3115, 0.1657, 0.805], ["O", 0.5188, 0.4755, 0.9634], ["O", 0.5107, 0.0097, 0.9606], ["O", 0.7458, 0.2109, 0.8398], ["O", 0.5871, 0.7794, 0.7279], ["O", 0.6346, 0.3156, 0.6323], ["Mg", 0.3719, 0.8942, 0.7607], ["O", 0.7834, 0.0284, 0.7329], ["O", 0.0876, 0.9274, 0.909], ["Mg", 0.4047, 0.9624, 0.8265], ["O", 0.344, 0.6666, 0.9606], ["P", 0.631, 0.9334, 0.7223], ["O", 0.4263, 0.7552, 0.7837], ["O", 0.3475, 0.6475, 0.6291], ["O", 0.8003, 0.7772, 0.7698], ["O", 0.7317, 0.6518, 0.6858], ["O", 0.9835, 0.3714, 0.685], ["Mg", 0.7892, 0.9412, 0.9454], ["O", 0.0311, 0.3089, 0.7343], ["O", 0.9621, 0.5237, 0.7342], ["O", 0.2248, 0.4773, 0.6996], ["O", 0.8792, 0.769, 0.8204], ["Mg", 0.2117, 0.5056, 0.9368], ["O", 0.6056, 0.9613, 0.6922], ["O", 0.0428, 0.0046, 0.6315], ["O", 0.9469, 0.4564, 0.9607], ["O", 0.5209, 0.0495, 0.631], ["O", 0.3948, 0.5586, 0.7543], ["Mg", 0.4976, 0.9914, 0.8827], ["O", 0.7232, 0.9044, 0.9052], ["O", 0.0879, 0.0185, 0.7335], ["P", 0.0894, 0.6852, 0.6506], ["O", 0.1444, 0.3319, 0.6331], ["Mg", 0.8163, 0.3952, 0.8182], ["O", 0.7218, 0.4519, 0.8491], ["O", 0.9832, 0.0065, 0.9608], ["O", 0.1874, 0.8462, 0.9601], ["P", 0.6586, 0.5173, 0.7038], ["O", 0.0855, 0.2169, 0.691], ["Mg", 0.3684, 0.6668, 0.8825], ["Mg", 0.3554, 0.8416, 0.9452], ["Mg", 0.0009, 0.1454, 0.6522], ["O", 0.5486, 0.9782, 0.7421], ["Mg", 0.5864, 0.72, 0.7692], ["O", 0.8283, 0.1248, 0.6324], ["O", 0.8194, 0.1323, 0.9583], ["O", 0.6875, 0.2483, 0.7333], ["Mg", 0.4966, 0.1494, 0.7208], ["P", 0.4378, 0.1911, 0.7877], ["O", 0.1689, 0.8211, 0.6317], ["Mg", 0.9496, 0.0466, 0.7136], ["P", 0.4852, 0.6599, 0.6422], ["O", 0.8149, 0.7788, 0.8738], ["O", 0.039, 0.5528, 0.6311], ["O", 0.0726, 0.7374, 0.8646], ["O", 0.4547, 0.2366, 0.7569], ["P", 0.1574, 0.9468, 0.7195], ["O", 0.5609, 0.7198, 0.8715], ["O", 0.568, 0.9581, 0.8439], ["P", 0.9624, 0.4679, 0.9279], ["Mg", 0.0287, 0.8637, 0.9484], ["Mg", 0.0047, 0.4254, 0.7639], ["O", 0.803, 0.68, 0.6282], ["O", 0.6316, 0.3244, 0.9618], ["Mg", 0.7299, 0.1401, 0.7631], ["Mg", 0.7384, 0.5542, 0.9316], ["Mg", 0.6307, 0.2633, 0.8669], ["O", 0.7093, 0.4238, 0.6886], ["O", 0.8677, 0.9701, 0.6757], ["Mg", 0.8214, 0.1077, 0.8882], ["O", 0.6397, 0.793, 0.9639], ["Mg", 0.8739, 0.64, 0.8533], ["Mg", 0.7593, 0.5295, 0.6539], ["O", 0.5231, 0.3589, 0.9201], ["O", 0.6121, 0.8035, 0.6314], ["P", 0.3144, 0.6271, 0.7669], ["O", 0.7215, 0.0374, 0.8002], ["P", 0.5102, 0.1725, 0.6443], ["O", 0.8273, 0.3245, 0.7819], ["O", 0.3709, 0.1601, 0.6308], ["Mg", 0.5596, 0.4477, 0.8296], ["O", 0.8596, 0.6875, 0.9595], ["O", 0.4704, 0.6593, 0.6731], ["O", 0.4161, 0.3615, 0.8565], ["O", 0.573, 0.3118, 0.8019], ["O", 0.4924, 0.1603, 0.6753], ["Mg", 0.2011, 0.01, 0.6499], ["Mg", 0.4298, 0.5797, 0.7122], ["O", 0.9668, 0.6803, 0.6655], ["P", 0.1073, 0.0651, 0.8953], ["O", 0.2765, 0.7012, 0.7426], ["Mg", 0.3089, 0.1682, 0.8473], ["Mg", 0.9147, 0.9282, 0.8445], ["O", 0.3055, 0.9867, 0.73], ["Mg", 0.7091, 0.9756, 0.6591], ["O", 0.2202, 0.625, 0.8567], ["O", 0.8384, 0.4697, 0.9145], ["O", 0.3599, 0.8307, 0.9034], ["P", 0.134, 0.6769, 0.8414], ["Mg", 0.1638, 0.7861, 0.9002], ["P", 0.784, 0.6863, 0.7954], ["Mg", 0.6672, 0.1601, 0.9406], ["O", 0.3578, 0.5328, 0.9113], ["O", 0.4319, 0.0929, 0.8587], ["O", 0.8235, 0.0406, 0.8486], ["O", 0.2445, 0.1896, 0.9036], ["O", 0.224, 0.7975, 0.8214], ["Mg", 0.3861, 0.3859, 0.8945], ["O", 0.5004, 0.5383, 0.63], ["P", 0.6868, 0.764, 0.89]]}, "definitions": "The barrier for holes is the channel's valence edge less the insulator's, and that for electrons is the insulator's conduction edge less the channel's. By our own rule, the glass's valence edge passes over one filled level for every 20 anions, which in oxides usually puts it 0.2 to 0.7 eV under the highest, and with nitrogen can put it further. Its conduction edge passes over up to as many empty levels that are spread over fewer than ten atoms.", "run_times": ["r²SCAN and HSE06 on the channel's crystal (4 atoms): 11 s on 16 vCPUs (Intel Xeon).", "melt, quench and vibrations of the glass with PET-MAD, 6 runs (115 atoms): 2,301 to 2,423 s each on 4 vCPUs (AMD EPYC).", "r²SCAN relaxation of the glass in the DFT code, 6 runs (115 atoms): 158 to 1,501 s each on 16 vCPUs (Intel Xeon).", "levels of the glass in the DFT code, once with HSE06 and twice with dielectric-dependent PBE0, 6 runs (115 atoms): 297 to 558 s each on 16 vCPUs (Intel Xeon).", "melt and quench of the insulator on the channel with PET-MAD, 10 runs (307 atoms): 1,488 to 4,299 s each on 16 vCPUs (AMD EPYC).", "r²SCAN relaxation of the stack in the DFT code, 10 runs (397 atoms): 454 to 1,631 s each on 16 vCPUs (Intel Xeon)."]}